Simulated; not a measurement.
{"material": "amorphous SiO₂/largely crystalline HfO₂ with an oxide layer of Sr", "family": "dipole layers between amorphous silica and largely crystalline hafnia", "design": {"dopant": "Sr", "codopant": null, "share": 50}, "added_cations_1e14_per_cm2": {"Sr": 7.26}, "method": "Learned potentials made this structure. NEP89 quenched the two films, and PET-MAD relaxed them, and then, with every mass set to 25 u, melted the middle of the stack at 5000 K, held it at 3200 K for 4.5 ps, cooled it to 1400 K in 9 ps and then to 100 K, and relaxed it. r²SCAN at 500 eV (PAW, Γ point, dipole correction) then relaxed it for up to 12 steps, towards 0.12 eV/Å. Atoms tagged 0 stayed where the potentials put them, and those tagged 2 moved as one body. The undoped stacks' and crystalline oxides' values were calculated beforehand in the DFT code, with the same PAW files. A threshold shift is the vacuum step of a blank, which is the same stack with a layer of HfO₂, less this stack's.", "check_against_measurements": "This method missed its check: for six elements, differences between mean shifts were 0.32 V off, where 0.25 was allowed and predicting no change gives 0.44. That supports a large change's direction, and not its size. The other quantities are unchecked. Measured with Sr alone, in other stacks: the most negative of five caps of unknown dose (Kirsch et al., Applied Physics Letters, 2008), whose shifts were 0.25 to 0.6 V in size (Sivasubramani et al., VLSI Symposium 2007).", "limits": "There is no silicon channel, gate metal or fixed charge, and the layer was put at the interface by hand. The potentials have no explicit long-range electrostatics. PET-MAD's energies favour large dipoles more than r²SCAN's do, so it probably exaggerates differences between layers. The slab's free faces can set its gap. The melt's height is fixed by an assumed volume for each oxide, which the added thickness mostly repeats.", "note": "This is one small glass. Its step scatters from glass to glass by 0.6 to 1.2 V, depending on the layer, so only the mean of many is a prediction. A state's shares are as the DFT code divides it among the atoms, and another division would give other shares.", "zero_of_the_shifts": "The blank only adds HfO₂ to HfO₂, which should shift nothing, yet its vacuum step lies 0.26 ± 0.05 V from that of the stack with no layer, for an unknown cause. So the zero of these shifts is unsure by about that much, and those from the blank were mostly more negative than the measured ones.", "threshold_shift_of_all_cells_V": {"mean": -1.185, "standard_error": 0.085, "cells": 127, "mean_from_the_stack_with_no_layer": -0.909}, "r2SCAN": {"vacuum_step_hafnia_less_silica_eV": 0.021, "slab_gap_eV": 3.651, "highest_filled_state_shares": {"O": 0.94, "Si": 0.0, "Hf": 0.04, "Sr": 0.02}, "lowest_empty_state_shares": {"O": 0.64, "Si": 0.34, "Hf": 0.0, "Sr": 0.02}, "threshold_shift_V": -1.58, "largest_force_left_eV_per_angstrom": 0.296, "dopants": {"Sr": {"effective_coordination_number": 5.68, "oxygen_bond_angstrom": 2.515, "share_of_its_oxygens_on_Si": 0.55, "share_of_its_oxygens_on_Hf": 0.64}}, "Si_O_Si_bridges": 40, "oxygens_on_one_Si": 17, "O_O_bonds": 0}, "structure_from_the_learned_potentials": {"cell_angstrom": [10.5, 10.5, 29.0], "elements": "O O Si O O O O Si Si O O Si O O O Si O O Si Si Si O O Si O O O Si O O Si Si O O O O O Si Si O O O Si Si O O Si O O Si O O O O O O O O O Si O Si Si O O O O Si Si O O Si O Hf O Hf O Hf Hf O O Hf Hf O O O O Hf O O O O O O O Hf O Hf O Hf O Hf O O Hf O O Hf O O O Hf O Hf O O O O O Hf O O O Hf O O O O Hf Hf O Hf Hf Hf O O O Hf O O O O O Hf Sr Sr Sr Sr O O Sr Sr O Sr O Sr O O O O", "tags": "0111010001010011100100100000110011000100101011101110101000011010111101111122111211212222112221121111121221112222222211111211121212211212222112221111111111111111", "positions_angstrom": [[2.293, 9.936, 7.21], [7.311, 0.523, 10.548], [4.157, 6.665, 11.755], [1.145, 4.704, 12.194], [10.026, 10.475, 7.415], [8.937, 6.508, 12.769], [7.614, 9.796, 6.106], [3.198, 8.731, 6.616], [0.568, 2.601, 8.683], [3.901, 2.028, 12.674], [9.346, 1.275, 5.318], [3.56, 1.575, 11.187], [1.461, 1.271, 8.691], [9.196, 4.045, 5.45], [7.267, 2.604, 15.072], [6.226, 6.091, 9.844], [4.902, 6.051, 13.022], [6.15, 9.936, 8.262], [1.002, 10.329, 8.109], [8.707, 2.391, 14.335], [3.392, 6.002, 7.492], [3.493, 7.612, 7.768], [7.372, 4.402, 12.665], [0.441, 7.893, 5.815], [5.853, 1.203, 6.3], [0.282, 7.858, 7.457], [1.754, 5.787, 7.558], [6.083, 5.442, 6.757], [7.654, 6.292, 10.571], [4.623, 0.536, 10.416], [0.398, 6.431, 8.267], [9.341, 2.633, 6.239], [5.653, 4.605, 10.25], [3.557, 2.895, 10.234], [2.081, 8.043, 5.543], [0.166, 2.857, 7.141], [4.703, 9.292, 6.134], [4.053, 4.391, 10.01], [6.062, 10.117, 6.645], [10.09, 9.16, 5.234], [9.89, 3.476, 14.49], [6.029, 2.026, 8.761], [2.373, 8.199, 13.616], [9.2, 10.286, 6.01], [0.702, 9.754, 9.624], [1.072, 3.915, 9.475], [0.526, 0.699, 10.515], [9.614, 5.577, 7.672], [9.93, 0.16, 11.603], [6.521, 2.976, 18.87], [10.087, 1.891, 9.833], [6.267, 6.156, 8.2], [3.279, 7.955, 12.242], [4.55, 5.86, 6.29], [1.945, 1.06, 11.26], [10.116, 6.56, 5.303], [7.469, 5.895, 5.984], [5.995, 3.833, 6.761], [8.076, 2.392, 7.219], [6.016, 0.579, 9.529], [5.223, 7.18, 10.565], [9.087, 5.544, 6.095], [8.271, 0.373, 11.882], [3.85, 4.76, 8.461], [0.822, 8.258, 13.16], [9.411, 4.529, 10.915], [3.309, 5.515, 10.923], [0.49, 4.805, 10.758], [6.465, 2.39, 7.243], [8.346, 1.649, 12.888], [0.478, 6.355, 9.886], [8.302, 5.326, 11.821], [6.175, 4.298, 20.106], [8.092, 0.437, 19.561], [4.601, 0.419, 21.756], [8.093, 1.681, 23.335], [0.94, 7.244, 18.615], [1.232, 5.472, 19.549], [3.071, 3.286, 17.517], [6.339, 2.832, 23.764], [4.268, 10.119, 18.011], [7.218, 0.703, 16.109], [9.839, 4.267, 22.233], [9.881, 1.656, 19.281], [4.6, 5.669, 21.751], [9.846, 0.39, 23.71], [1.09, 0.424, 21.752], [4.595, 6.928, 23.332], [3.355, 4.162, 15.55], [8.618, 7.036, 18.431], [9.849, 8.082, 23.762], [8.096, 8.397, 21.949], [4.598, 8.396, 21.944], [6.292, 9.867, 19.993], [3.081, 6.994, 19.85], [4.594, 1.681, 23.335], [7.606, 4.122, 18.264], [2.654, 8.486, 18.617], [9.187, 1.17, 15.396], [4.557, 5.668, 19.66], [3.985, 5.219, 17.781], [1.091, 1.682, 23.334], [5.736, 6.576, 15.7], [1.09, 3.148, 21.943], [1.092, 6.932, 23.329], [2.875, 4.395, 20.136], [5.259, 0.728, 15.632], [3.566, 10.496, 16.097], [6.35, 0.391, 23.707], [4.593, 3.143, 21.94], [2.842, 5.639, 23.695], [9.846, 9.519, 22.236], [8.089, 5.674, 21.752], [2.842, 4.262, 22.23], [8.091, 3.147, 21.945], [1.085, 5.672, 21.749], [2.88, 9.85, 20.161], [2.666, 1.744, 19.114], [6.18, 6.774, 19.426], [9.894, 8.471, 17.919], [2.566, 1.688, 16.263], [2.843, 8.079, 23.761], [4.961, 2.668, 18.333], [4.619, 0.776, 19.639], [9.857, 4.823, 20.018], [6.344, 5.639, 23.708], [3.56, 7.961, 16.936], [6.343, 8.081, 23.766], [3.897, 6.163, 15.916], [6.349, 9.514, 22.238], [8.101, 0.424, 21.754], [1.034, 0.633, 19.632], [7.902, 5.649, 19.586], [6.342, 4.266, 22.235], [1.154, 9.829, 18.041], [9.841, 2.833, 23.762], [2.843, 0.39, 23.703], [8.095, 6.929, 23.337], [2.842, 2.831, 23.76], [1.304, 4.204, 17.919], [9.815, 9.674, 20.084], [1.095, 8.399, 21.939], [9.84, 5.64, 23.705], [2.846, 9.515, 22.236], [9.702, 9.535, 14.489], [1.905, 2.888, 13.872], [9.833, 8.148, 11.23], [6.383, 8.217, 17.53], [7.368, 1.716, 17.924], [7.322, 9.39, 15.39], [9.616, 3.076, 17.365], [6.707, 7.624, 13.722], [2.833, 9.527, 14.465], [5.49, 3.664, 13.748], [7.997, 9.443, 12.539], [0.165, 6.006, 14.355], [10.088, 7.902, 16.098], [8.327, 9.879, 17.808], [6.49, 1.849, 20.099], [2.518, 6.867, 14.562]]}, "structure_after_r2SCAN": {"cell_angstrom": [10.5, 10.5, 29.0], "elements": "O O Si O O O O Si Si O O Si O O O Si O O Si Si Si O O Si O O O Si O O Si Si O O O O O Si Si O O O Si Si O O Si O O Si O O O O O O O O O Si O Si Si O O O O Si Si O O Si O Hf O Hf O Hf Hf O O Hf Hf O O O O Hf O O O O O O O Hf O Hf O Hf O Hf O O Hf O O Hf O O O Hf O Hf O O O O O Hf O O O Hf O O O O Hf Hf O Hf Hf Hf O O O Hf O O O O O Hf Sr Sr Sr Sr O O Sr Sr O Sr O Sr O O O O", "tags": "0111010001010011100100100000110011000100101011101110101000011010111101111122111211212222112221121111121221112222222211111211121212211212222112221111111111111111", "positions_angstrom": [[2.293, 9.936, 7.21], [7.267, 0.434, 10.463], [4.09, 6.487, 11.801], [1.11, 4.743, 12.132], [10.026, 10.475, 7.415], [9.026, 6.428, 12.606], [7.614, 9.796, 6.106], [3.198, 8.731, 6.616], [0.568, 2.601, 8.683], [3.904, 1.921, 12.553], [9.346, 1.275, 5.318], [3.526, 1.478, 11.088], [1.461, 1.271, 8.691], [9.196, 4.045, 5.45], [7.375, 2.739, 15.03], [6.248, 5.972, 9.837], [4.623, 5.946, 13.218], [6.15, 9.936, 8.262], [1.002, 10.329, 8.109], [8.642, 2.307, 14.13], [3.392, 6.002, 7.492], [3.493, 7.612, 7.768], [7.187, 4.586, 12.566], [0.441, 7.893, 5.815], [5.853, 1.203, 6.3], [0.282, 7.858, 7.457], [1.754, 5.787, 7.558], [6.083, 5.442, 6.757], [7.728, 6.223, 10.416], [4.563, 0.431, 10.315], [0.398, 6.431, 8.267], [9.341, 2.633, 6.239], [5.7, 4.458, 10.142], [3.549, 2.764, 10.086], [2.081, 8.043, 5.543], [0.166, 2.857, 7.141], [4.703, 9.292, 6.134], [4.092, 4.253, 9.958], [6.062, 10.117, 6.645], [10.09, 9.16, 5.234], [9.896, 3.291, 14.158], [6.029, 2.026, 8.761], [2.258, 8.136, 13.378], [9.2, 10.286, 6.01], [0.652, 9.753, 9.614], [1.077, 3.91, 9.458], [0.453, 0.685, 10.514], [9.614, 5.577, 7.672], [9.846, 0.199, 11.608], [6.036, 2.734, 18.45], [10.058, 1.886, 9.796], [6.267, 6.156, 8.2], [3.178, 7.799, 12.049], [4.55, 5.86, 6.29], [1.887, 1.038, 11.231], [10.116, 6.56, 5.303], [7.469, 5.895, 5.984], [5.995, 3.833, 6.761], [8.076, 2.392, 7.219], [5.975, 0.559, 9.49], [5.279, 6.967, 10.722], [9.087, 5.544, 6.095], [8.161, 0.309, 11.823], [3.85, 4.76, 8.461], [0.742, 8.29, 12.884], [9.383, 4.385, 10.858], [3.36, 5.284, 10.961], [0.442, 4.792, 10.716], [6.465, 2.39, 7.243], [8.021, 1.652, 12.725], [0.434, 6.333, 9.876], [8.307, 5.277, 11.715], [5.64, 4.038, 19.6], [7.662, 0.216, 19.1], [4.125, 0.089, 21.23], [7.617, 1.351, 22.808], [0.509, 6.953, 17.98], [0.78, 5.25, 19.052], [2.668, 3.112, 17.166], [5.863, 2.502, 23.237], [3.909, 9.972, 17.359], [7.029, 0.574, 15.732], [9.363, 3.937, 21.706], [9.445, 1.385, 18.863], [4.124, 5.339, 21.224], [9.37, 0.061, 23.183], [0.613, 0.094, 21.225], [4.119, 6.599, 22.806], [3.116, 4.002, 15.128], [8.16, 6.835, 18.074], [9.372, 7.752, 23.235], [7.62, 8.067, 21.422], [4.122, 8.066, 21.417], [5.827, 9.606, 19.426], [2.478, 6.722, 19.416], [4.118, 1.351, 22.808], [7.1, 3.879, 17.81], [2.192, 8.182, 18.068], [9.011, 0.976, 15.076], [4.088, 5.548, 19.17], [3.771, 4.842, 17.335], [0.614, 1.352, 22.807], [5.728, 6.214, 15.597], [0.614, 2.818, 21.416], [0.616, 6.602, 22.802], [2.422, 4.121, 19.56], [5.165, 1.191, 15.149], [3.562, 10.691, 15.52], [5.873, 0.061, 23.18], [4.117, 2.813, 21.414], [2.366, 5.309, 23.168], [9.37, 9.189, 21.709], [7.612, 5.345, 21.225], [2.365, 3.932, 21.703], [7.614, 2.818, 21.418], [0.608, 5.342, 21.222], [2.454, 9.537, 19.59], [2.172, 1.49, 18.626], [5.754, 6.572, 19.116], [9.426, 8.22, 17.508], [2.245, 1.585, 15.79], [2.367, 7.749, 23.234], [4.514, 2.306, 17.891], [4.205, 0.494, 19.122], [9.392, 4.527, 19.46], [5.868, 5.309, 23.182], [3.492, 7.406, 16.856], [5.867, 7.751, 23.239], [3.836, 5.901, 15.48], [5.872, 9.184, 21.711], [7.625, 0.094, 21.227], [0.6, 0.331, 19.112], [7.416, 5.389, 19.116], [5.866, 3.936, 21.708], [0.678, 9.543, 17.514], [9.364, 2.503, 23.235], [2.367, 0.06, 23.176], [7.618, 6.599, 22.81], [2.366, 2.501, 23.234], [0.89, 4.086, 17.366], [9.355, 9.356, 19.572], [0.619, 8.069, 21.412], [9.363, 5.31, 23.178], [2.37, 9.185, 21.709], [9.71, 9.412, 14.28], [1.769, 2.786, 13.539], [9.668, 8.133, 11.072], [5.958, 8.076, 17.22], [6.948, 1.486, 17.552], [6.671, 9.293, 15.065], [9.2, 2.983, 17.078], [6.79, 7.238, 13.71], [2.804, 9.479, 14.13], [5.458, 3.441, 13.762], [7.956, 9.362, 12.459], [0.106, 5.814, 14.295], [9.474, 7.61, 15.666], [7.976, 9.717, 17.308], [6.03, 1.596, 19.687], [2.315, 6.893, 14.432]]}, "run_times": ["melt and quench of 2 cells with the learned potential PET-MAD, 64 runs (160 atoms): 2,060 to 5,392 s each on 4 vCPUs (AMD EPYC, Intel Xeon).", "r²SCAN relaxation, 127 runs (160 atoms): 83 to 706 s each on 16 vCPUs (AMD EPYC, Intel Xeon).", "HSE06 single point, 4 runs (160 atoms): 406 to 810 s each on 16 vCPUs (AMD EPYC, Intel Xeon)."]}